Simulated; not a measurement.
{"step": "SiHBr2* → SiBr2* + H*", "face": "Mo₃Si(110)", "about": "Part of a network of reactions for the thermal atomic layer deposition of Mo3Si on itself. The slab was cut from the crystal at rev-vdW-DF2's lattice (a = 4.891 Å), and is 6.7 Å thick, with its lowest 44% of atoms held and Si outermost. In rev-vdW-DF2 it had the lowest surface energy of 15 endings of 5 low-index faces that aren't polar, each in its smallest cell, at chemical potentials midway between those of the film's equilibria with its two neighbouring solids. In rev-vdW-DF2's tests of this slab with Cl, CO and an adatom, a finer k-mesh than the energies' moved an energy of adsorption by up to 0.008 eV (0.5%), a wider cell (where the site was the same) by 0.005 eV (0.3%), and more held layers by 0.05 eV (3.1%), where the percentages are of those energies' mean size.", "method": "Plane-wave PAW DFT in our DFT code. rev-vdW-DF2 made the structures and vibrations, from starts that learned potentials proposed, and r²SCAN+rVV10, optB88-vdW and RPBE are single points on those structures. optB88-vdW is close kin to rev-vdW-DF2, so their agreement shows little, and RPBE has no dispersion, so it binds large fragments too weakly. A star marks what is adsorbed. Each fragment is alone in its cell on a clean face, where a film that grows is crowded and rough. Energies are electronic, with no zero-point energy unless they say so. The slab is Mo48Si24, with its lowest 32 atoms held, in a cell of 1.35 nm² by 22.5 Å, with a dipole correction. Its k-mesh is 2×2 shifted for structures and 3×3 shifted for energies, which are extrapolated from a Gaussian smearing of 0.2 eV. Each energy had a search for lower electronic states. rev-vdW-DF2's also tested for a magnet, and the other methods have spin only where it found one. Wavenumbers are with the slab held still, so by the reduced mass the stretch of a bond to one of its atoms is too low, by up to about half where that atom is much the lighter. Reactants and products are each at their lowest found, and apart, from runs that aren't among those timed here. Atoms count as bonded within 1.22 times the sum of their covalent radii plus 0.1 Å, and hollows of different stacking aren't told apart.", "search": "The learned potential PET-MAD began 18 scans and 40 guesses with the bonds half made, and refined the lowest, which it also tried at 24 other places. Another learned potential climbed from 32 copies of the lowest tops. DFT tried 4 of the lowest paths, and a lower one may exist. Moves between sites and conformers are taken to be faster than the step. One calculator jumped between all these structures, which is the likely cause of any warning on its trajectory's energy.", "known_errors": ["Against 15 barriers of small molecules on Ru, Rh, Ir and NiAl, derived from measurements (three are those of functionals that match molecular beams, one of them RPBE), the mean absolute error was 0.41 eV (46% of the mean size) in rev-vdW-DF2, 0.50 (55%) in r²SCAN+rVV10, 0.35 (39%) in optB88-vdW and 0.16 (18%) in RPBE. On average rev-vdW-DF2 put the 7 from the gas 0.56 eV (77%) too low, the 5 splittings on the surface 0.29 eV (31%) too low and the 3 recombinations 0.28 eV (22%) too high. In rev-vdW-DF2, 29 differences between them of over 0.2 eV (0.87 on average) were 58% off, and 86% had the right sign. So rev-vdW-DF2 missed our pass mark (0.2 eV and 25%, with differences under 50% off and 85% right in sign). RPBE met it. Trends between faces are barely tested. No measured case had a halogen, a precursor or a large ligand, or was on Mo or a silicide.", "A random 162 steps were searched again on PET-MAD alone, about three times as hard and from another seed. In rev-vdW-DF2 its top was over 0.1 eV lower (about 14% of a typical barrier) in 24, and that much higher in 11. Only 10 of the lower ones were converged saddles that lead to the products, and those were at most 0.5 eV lower.", "As a test of the program alone, VASP made r²SCAN+rVV10 single points on the same structures for 1099 steps of smaller fragments without spin. Its barriers differed from our DFT code's by a mean 0.004 eV (0.6% of their mean size), and by at most 0.03."], "outcome": "The top is a saddle that was converged on DFT's forces, with a negative curvature along its mode. DFT relaxations from its two sides gave the structures before and after it. Those could stop at 0.05 eV/Å, so either may be a shelf and no true minimum.", "top_above_the_reactants_eV": {"rev-vdW-DF2": 0.45, "r²SCAN+rVV10": 0.4, "optB88-vdW": 0.53, "RPBE": 0.21, "range": "0.32 eV, 81% of their mean size (0.13 eV without RPBE)"}, "reaction_energy_eV": {"rev-vdW-DF2": 0.2, "r²SCAN+rVV10": 0.12, "optB88-vdW": 0.29, "RPBE": 0.11, "range": "0.18 eV, 100% of their mean size (0.17 eV without RPBE)", "signs": "agree"}, "rates": {"about": "By transition-state theory, at kT/h over the highest in free energy of the top and the two sides, with no tunnelling, diffusion or count of equivalent paths. Where two fragments meet, a constant is per site, and is to be multiplied by both coverages. The adsorbate's atoms vibrate harmonically on a rigid slab, with imaginary modes and those under 50 cm⁻¹ raised to that, which understates the entropy of what is loosely bound.", "°C": [200, 300, 400], "forward": {"rev-vdW-DF2_zero_point_change_to_the_top_eV": -0.07, "rev-vdW-DF2_prefactor_over_the_top_at_300_°C_per_s": "9.7e+12", "log10_rate_constant_per_s": {"rev-vdW-DF2": [9.0, 9.7, 10.2], "r²SCAN+rVV10": [9.4, 10.1, 10.6], "optB88-vdW": [8.1, 9.0, 9.6], "RPBE": [11.5, 11.8, 12.0], "range": [3.4, 2.8, 2.4], "range_without_RPBE": [1.3, 1.1, 1.0]}}, "backward": {"rev-vdW-DF2_zero_point_change_to_the_top_eV": -0.06, "rev-vdW-DF2_prefactor_over_the_top_at_300_°C_per_s": "1.8e+13", "log10_rate_constant_per_s": {"rev-vdW-DF2": [11.2, 11.6, 11.9], "r²SCAN+rVV10": [10.9, 11.4, 11.7], "optB88-vdW": [11.3, 11.7, 12.0], "RPBE": [12.8, 13.0, 13.1], "range": [1.9, 1.6, 1.4], "range_without_RPBE": [0.4, 0.3, 0.3]}}}, "in_rev-vdW-DF2": {"apart": {"SiHBr2*": "Br to 1 Mo (×2); Si to 1 Mo and 1 Si", "SiBr2*": "Br to 1 Mo; Si to 1 Mo and 1 Si", "H*": "H to 3 Mo"}, "along_the_path": {"before": {"eV_against_the_top_on_the_structures_mesh": -0.38, "parting_Si2–H3_Å": 1.68, "bonded": "Si to 2 Mo and 2 Si; H to 1 Mo"}, "top": {"eV_against_the_top_on_the_structures_mesh": 0.0, "parting_Si2–H3_Å": 2.59, "bonded": "Si to 2 Mo and 2 Si; H to 1 Mo and 1 Si"}, "after": {"eV_against_the_top_on_the_structures_mesh": 0.0, "parting_Si2–H3_Å": 2.71, "bonded": "Si to 2 Mo and 2 Si; H to 1 Mo and 1 Si"}}, "at_the_top": {"bonds_to_the_slab_Å": {"Si2–Mo(s)": [2.52, 2.59], "Si2–Si(s)": [2.63, 2.67], "H3–Mo(s)": [1.82], "H3–Si(s)": [1.88]}, "own_bonds_Å": {"Br1–Si2": 2.35, "Si2–Br4": 2.3}, "bader_charge_e": -0.68, "bader_charges_e": {"Br1": -0.58, "Si2": 0.85, "H3": -0.34, "Br4": -0.61}, "work_function_eV": {"clean": 4.7, "with_it": 5.16}, "d_band_centre_of_the_bonded_atoms_when_clean_eV": -0.28, "largest_move_of_a_slab_atom_Å": 0.14, "wavenumbers_cm-1": "234i 14 37 41 83 99 145 190 338 409 549 1505", "structure_Å": "Br1 0.00 0.00 2.94; Si2 -0.02 1.90 1.55; H3 -2.56 2.08 1.08; Br4 -0.29 3.51 3.18; Mo(s) -1.65 1.81 -0.46; Mo(s) 1.45 2.05 -0.48; Si(s) -0.05 -0.19 -0.03; Si(s) -0.13 4.05 -0.04; Si(s) -3.99 2.70 0.02"}}, "run_times": ["a search for a fragment's poses with the learned potential PET-MAD (76 atoms): 180 s on 16 vCPUs (AMD EPYC).", "a search for a step's saddles with the learned potential PET-MAD (76 atoms): 365 s on 16 vCPUs (AMD EPYC).", "rev-vdW-DF2 search for a saddle and its ends in our DFT code, with the learned potential PET-MAD choosing the steps, 2 runs (76 atoms): 182 to 527 s each on 16 vCPUs (AMD EPYC).", "rev-vdW-DF2 relaxation of a slab in our DFT code (72 atoms): 31 s on 16 vCPUs (AMD EPYC).", "rev-vdW-DF2 single point on a slab in our DFT code, with a search for lower electronic states, 3 runs (72 to 76 atoms): 19 to 259 s each on 16 vCPUs (AMD EPYC).", "r²SCAN+rVV10 single point on a slab in our DFT code, with a search for lower electronic states, 2 runs (72 to 76 atoms): 95 to 102 s each on 16 vCPUs (AMD EPYC).", "optB88-vdW single point on a slab in our DFT code, with a search for lower electronic states, 2 runs (72 to 76 atoms): 30 to 32 s each on 16 vCPUs (AMD EPYC).", "RPBE single point on a slab in our DFT code, with a search for lower electronic states, 2 runs (72 to 76 atoms): 27 to 39 s each on 16 vCPUs (AMD EPYC).", "searches for saddles and their ends with a learned potential, and not DFT (76 atoms): 14 s on one shared H100.", "rev-vdW-DF2 force constants of an adsorbate by finite differences in our DFT code (76 atoms): 276 s on 16 vCPUs (AMD EPYC)."]}